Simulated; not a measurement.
{"formula": "HfZrO4", "space_group": "I4_1/a", "property": "dielectric response", "method": {"name": "r²SCAN perturbation theory, at 0 K", "program": "dft", "known_error": "In our tests against measurements, in r²SCAN, electronic permittivities under 5, in transition metals' compounds, were typically 10% off (4 crystals), and static ones over 40 were from 6 to 130% too high, the largest worst (8, mostly measured at room temperature)."}, "notes": ["The indices and the reflectance, at normal incidence, hold well below the gap and above the vibrations, and the polarisability is by Clausius and Mossotti's relation. A single permittivity is a mean over directions, and the single index and the reflectance follow from the mean electronic permittivity. The principal indices are listed lowest first, and the birefringence is their spread.", "Tensors have x along a and y in the plane of a and b, and a Born tensor is that of the atom at its site's listed position, with a row for each direction of the field.", "The listed frequencies are harmonic, at Γ and transverse, with each degenerate set given once. Stability away from Γ wasn't calculated.", "The values leave out spin–orbit coupling.", "The remaining notes are on the crystal's structure and ground state.", "The gap in r²SCAN is typically 20 to 30% too narrow, by our tests."], "structure": {"origin_choice": 2, "cell": {"a": 5.076, "c": 10.43}, "sites": [["Hf", "4a", 0, 0.25, 0.125], ["Zr", "4b", 0, 0.25, 0.625], ["O", "16f", 0.2486, -0.0012, 0.7768]], "relaxed_in": "r²SCAN", "starting_structure": "a calculated one from the Materials Project"}, "values": {"static_permittivity": 74.2, "electronic_permittivity": 4.9, "ionic_permittivity": 69.3, "refractive_index": 2.21, "principal_refractive_indices": [2.133, 2.253, 2.253], "birefringence": 0.12, "reflectance_below_the_gap": 0.143, "electronic_polarisability_Å3_per_formula_unit": 9.06, "static_permittivity_tensor": [[102, 0, 0], [0, 102, 0], [0, 0, 17.9]], "electronic_permittivity_tensor": [[5.07, 0, 0], [0, 5.07, 0], [0, 0, 4.55]], "born_charges_e": [{"site": "Hf", "mean": 5.32, "tensor": [[5.6, 0.04, 0], [-0.04, 5.6, 0], [0, 0, 4.77]]}, {"site": "Zr", "mean": 5.38, "tensor": [[5.63, -0.04, 0], [0.04, 5.63, 0], [0, 0, 4.9]]}, {"site": "O", "mean": -2.68, "tensor": [[-2.81, -0.75, -0.03], [-0.74, -2.81, 0], [-0.03, -0.04, -2.42]]}], "infrared_active_frequencies_cm-1": [77, 81, 219, 292, 328, 452, 477, 614], "permittivity_that_each_adds": [0.22, 60.3, 0.2, 0.29, 3.95, 4.13, 0.16, 0.0], "other_optical_frequencies_cm-1": [75, 112, 147, 147, 224, 261, 303, 307, 444, 476, 599, 615, 654, 660, 712, 712], "highest_polar_longitudinal_frequency_cm-1": 735}, "measured": ["Measured on Hf0.5Zr0.5O2 (alloy, Pca21): static permittivity 36 (10 nm film, 1 kHz, zero bias, oxygen-rich (10 s ozone dose), ferroelectric, small-signal capacitance).", "Measured on Hf0.5Zr0.5O2 (alloy, mixed orthorhombic/tetragonal): static permittivity 36 (298 K, 10 nm ALD film, oxygen-rich (10 s ozone dose), 1 kHz, zero bias, small-signal capacitance)."], "ground_state": {"method": "r²SCAN", "program": "dft", "energy_above_hull_meV_per_atom": 38, "magnetic_order": "none"}, "notes_on_the_results": {"notes": ["Of the 69.3 that the ions add to the mean permittivity, 60.3 comes from the vibration at 81 cm⁻¹ (kinetic energy 89% O). The lowest vibration that adds 0.1 or more is at 77 cm⁻¹ (44% Zr, 33% Hf and 23% O), and adds 0.22. The polar vibrations' mean frequency, weighted by what each adds and taken over inverse squares, is 86 cm⁻¹.", "The lowest optical vibration's kinetic energy is 59% Hf, 23% Zr and 18% O, and the highest one's 100% O.", "The structure's symmetry forbids piezoelectricity."]}, "run_times": {"this_property": ["r²SCAN DFPT Γ-point phonons, permittivity and Born charges with their ground state (12 atoms, 75 k-points, further k-points of its own for the field's response): 21 s on 16 vCPUs (AMD EPYC)."]}}